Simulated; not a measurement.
{"formula": "La2ScSnO", "space_group": "P4/mmm", "property": "Bader charges", "method": {"name": "r²SCAN, with Bader's analysis of the density", "program": "our DFT code", "known_error": "In our tests on over 100 crystals, our DFT code's and VASP's mean charges of an element differed by 0.01 e in the median, and by about 0.3 e at most, in perchlorates, where our DFT code's match a calculation with all the electrons."}, "notes": ["A Bader charge is not an oxidation state: in a salt it's usually smaller, and in an alloy it also counts how the atoms share the space.", "Our own script averages the atoms' charges, and gives any maximum of the density on a bond between two like atoms of a non-metal or metalloid to those atoms.", "Electrons between the atoms, as in an electride, count as an atom's unless the density has a maximum there.", "The values leave out spin–orbit coupling."], "caution": "The crystal's structure or ground state is in some doubt; see the notes after the results.", "structure": {"cell": {"a": 5.216, "c": 4.341}, "sites": [["La", "2e", 0, 0.5, 0.5], ["Sc", "1a", 0, 0, 0], ["Sn", "1c", 0.5, 0.5, 0], ["O", "1b", 0, 0, 0.5]], "relaxed_in": "r²SCAN", "starting_structure": "a calculated one from the Alexandria database"}, "values": {"mean_charges_e": {"La": 1.15, "Sc": 1.16, "Sn": -1.94, "O": -1.51}, "mean_basin_volumes_Å3": {"La": 24.5, "Sc": 15.8, "Sn": 40.4, "O": 12.9}}, "ground_state": {"method": "r²SCAN", "program": "our DFT code", "energy_above_hull_meV_per_atom": 107, "magnetic_order": "antiferromagnetic"}, "notes_on_the_results": {"notes": ["The remaining notes are on the crystal's structure and ground state.", "Only some starts reach its moments, and DFT often gives such a metal moments that the real one lacks, so this one's may not be real."]}, "run_times": {"this_property": ["Our DFT code, r²SCAN single point with Bader charges, 2 runs (10 atoms, 384 k-points, spin-polarised): 13 to 27 s each on 16 vCPUs (Intel Xeon)."]}}